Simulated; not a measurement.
{"formula": "CdPu2O8", "space_group": "C2/m", "property": "magnetic ground state among collinear orders", "method": {"name": "r²SCAN", "program": "dft", "known_error": "On compounds of Ce, Yb and the actinides in our tests, it told rightly whether a magnet has a net moment or is an antiferromagnet in 29 of 41, and gave moments to 30 of 43 that have no magnetic order."}, "notes": ["The moments are spins alone, and a site's is that within a sphere whose radius is about 0.4 of its atom's shortest bond.", "A label such as O1 counts that element's sites, in the structure's order.", "The values with spin–orbit coupling rest on a further run, with no atom moved and the spins started along c. All the others leave it out. A small change in an actinide's spin doesn't show that the coupling matters little.", "A partly filled 5f shell has several states in r²SCAN, and a calculation can end in one that is up to 0.1 eV per atom above the lowest, with another gap and another ranking of the magnetic orders.", "The moments on plutonium are the spins alone, without the orbital moment, which opposes the spin and is usually as large or larger. The real moments on plutonium, and their order, may be quite different, or they may vanish.", "r²SCAN puts the filled 5f levels of plutonium too high and the empty ones too low, so the real gap may be much wider than r²SCAN's, as it was by 1.5 to 2 eV in our tests of three dioxides.", "With spin–orbit coupling a gap in r²SCAN is usually too narrow, so it needn't be nearer the real one than the gap without."], "caution": "Some of these results are doubtful; see the notes after them.", "values": {"magnetic_order": "antiferromagnetic", "kind_of_order_is_decided_in_this_method": true, "net_moment_μB_per_formula_unit": 0.0, "site_moments_μB": {"Pu": [0.94, -0.94], "O1": [0.04, -0.04], "O2": [0.05, -0.05], "O3": [0.03, -0.03]}, "with_spin_orbit": {"sizes_of_spin_moments_μB": {"Pu": 0.88}}, "without_it_on_the_same_k_points": {"sizes_of_spin_moments_μB": {"Pu": 0.94}}, "list_of_orders": [{"order": "spins opposed in all of the Pu–Pu pairs at 3.46 Å, none at 4.35 Å and 2/3 at 5.21 Å", "energy_meV_per_magnetic_atom": -5.1}, {"order": "the ground state's order (spins opposed in all of the Pu–Pu pairs at 3.46 Å, none at 4.35 Å and none at 5.21 Å)", "energy_meV_per_magnetic_atom": -5.1}, {"order": "spins opposed in all of the Pu–Pu pairs at 3.46 Å, all at 4.35 Å and 1/3 at 5.21 Å", "energy_meV_per_magnetic_atom": -4.9}, {"order": "spins opposed in all of the Pu–Pu pairs at 3.46 Å, all at 4.35 Å and all at 5.21 Å", "energy_meV_per_magnetic_atom": -4.7}, {"order": "parallel spins", "energy_meV_per_magnetic_atom": 0}]}, "structure": {"cell": {"a": 9.536, "b": 6.83, "c": 5.212, "beta": 104.87}, "sites": [["Cd", "2a", 0, 0, 0], ["Pu", "4i", 0.2768, 0, 0.5313], ["O", "4i", 0.1738, 0, 0.7728], ["O", "4i", 0.3786, 0, 0.2935], ["O", "8j", 0.1367, 0.2134, 0.3108]], "relaxed_in": "r²SCAN", "starting_structure": "a calculated one from the Alexandria database"}, "ground_state": {"method": "r²SCAN", "program": "dft", "energy_above_hull_meV_per_atom": 153}, "notes_on_the_results": {"notes": ["By their coarse meshes of k-points, the list's energies can be several meV off.", "Spins are opposed in all of the Pu–Pu pairs at 3.46 Å and in none at 4.35 Å. The spins form alternating (010) layers, 3.4 Å apart.", "This is the lowest state found from 13 collinear starts. The list's distances and energies, per Pu, are from rougher runs with fewer k-points, on the structure relaxed from parallel spins. With the full k-points, and relaxed only where that promised a gain, this state lies 5.1 meV per Pu below parallel spins. Relaxing this order promised next to no gain, so its structure is the one to which the parallel start relaxed. The list leaves out further states, from −2.2 up."]}}